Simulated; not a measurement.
{"title": "The resistivity that dilute Ge adds to W", "method": "Plane-wave PAW DFT in our DFT code, at 570 eV with a Fermi–Dirac smearing of 0.1 eV. In a small cell of 64 sites, r²SCAN relaxed each defect from one or more shaken starts with no symmetry, and the lowest end was searched for lower electronic and magnetic states in each functional but LAK, which is run without spin, and only where r²SCAN finds no moment. A moment that gains under 0.01 eV is dropped. That form, and up to two within 0.2 eV of it, were then relaxed with their symmetry held in a large cell of 216 sites at the crystal's own lattice, which chose between them. The resistivity is that of a lone defect in the infinite metal, to all orders in the large cell's self-consistent potential (on 4×4×4 k-points), and is averaged over its equivalent sites and orientations. One at.% is one defect for each 100 of the crystal's atoms. PBEsol, RPBE and LAK take the same structure, scaled to their own volume of the crystal. It's the cold, dilute limit, with no phonons, clusters or Kondo effect, and with no spin–orbit coupling unless that is named.", "our tests": "In our r²SCAN tests on about ten symmetric defects in six good metals, a denser mesh or a smearing of 0.04 eV changed the resistivity by at most 2%, and a cell of half the size by at most 4% (or 5% for one very weak scatterer). On 28 impurities' places, about twice as many fresh starts of the same kinds found nothing lower by more than about 0.01 eV, but other kinds of start often did. The functionals' spread is no bound on the error. Where H, B, C, N, O, F, P, S, Cl or Ar stands for a host atom, it was also searched from farther off that site. That found a lower form or pair at about one site in five, as their records say. Other guests had that search only in a few roomy hosts. About 600 of the searched sites also had a wider search in VASP, which led to a still lower form or pair at about 4% of them, so some of the rest probably have one too.", "lab check": "This method passed its lab check on elemental metals. The main method differed from the measured residual resistivities of 67 solutes and vacancies, in 12 elemental metals, by 30% on average, where our limit for passing is 35%. The 6 vacancies were off by a factor of 1.6 on average (5 too high), and the 12 solutes in cobalt by a factor of 1.6 on average (11 too low). The worst was a magnetic solute, too low by a factor of 4.9 in r²SCAN, but within a quarter in three other functionals. The main method differed from 6 less certain values, among them Ru's only two, by a factor of 2.3 on average. We found no measurement for Rh, Ir or a compound.", "host": {"formula": "W", "structure": "bcc", "space group": "Im-3m (229)", "a, b and c in r²SCAN, Å": [3.169, 3.169, 3.169]}, "defects": [{"defect": "Ge on the W site", "the added resistivity in the dilute limit, in µΩ·cm per at.%, as a mean over directions": {"r²SCAN": 9.36, "PBEsol": 7.99, "RPBE": 8.73, "LAK": 12.1}, "the methods' range, as % of their mean": 43, "that resistivity from the small cell, in r²SCAN": {"relaxed": 9.41, "with the host's atoms left on their sites": 9.38, "relaxed, with spin–orbit coupling": 14.1}, "the relaxed defect, in r²SCAN": {"nearest atoms' distances from it, Å (and those of their sites in the perfect crystal)": ["8 W at 2.77 (2.74)", "6 W at 3.15 (3.17)"], "largest move of a host atom, Å": 0.02, "swelling of the crystal at a fixed number of sites, Å³, from the stress": -1.6, "Bader charge, e": -0.42}, "search": {"starts": 1}, "doubts": ["Some of these results are doubtful; see the notes after them."], "notes_on_the_results": {"doubts": ["Spin–orbit coupling, which these values lack, raises the small cell's by 50%."]}}], "series": ["The resistivity of Ge in place of an atom in conductors for wiring", "The resistivity of foreign atoms on the W site of W"], "structures, in r²SCAN": {"crystal": {"primitive vectors, Å": [[-1.5845, 1.5845, 1.5845], [1.5845, -1.5845, 1.5845], [1.5845, 1.5845, -1.5845]], "atoms, Å": ["W 0 0 0"], "supercell, in primitive vectors": [[6, 0, 0], [0, 6, 0], [0, 0, 6]]}, "Ge on the W site": {"place in the crystal, Å": [0.0, 0.0, 0.0], "nearest atoms, from there": ["Ge 0 0 0", "W 1.598 1.598 -1.598", "W -1.598 -1.598 1.598", "W 1.598 -1.598 1.598", "W -1.598 1.598 -1.598", "W -1.598 1.598 1.598", "W 1.598 1.598 1.598", "W 1.598 -1.598 -1.598", "W -1.598 -1.598 -1.598", "W 3.147 0 0", "W -3.147 0 0", "W 0 3.147 0", "W 0 0 3.147", "W 0 -3.147 0", "W 0 0 -3.147", "W 0 -3.17 3.17", "W 0 3.17 -3.17", "W -3.17 0 3.17", "W 3.17 3.17 0", "W 3.17 0 3.17", "W -3.17 3.17 0", "W 0 3.17 3.17", "W 0 -3.17 -3.17", "W 3.17 0 -3.17", "W 3.17 -3.17 0", "W -3.17 0 -3.17", "W -3.17 -3.17 0"]}}, "run_times": ["r²SCAN relaxation of the perfect crystal in our DFT code (1 atoms): 5 s on 8 vCPUs (AMD EPYC).", "r²SCAN relaxations from several starts, without symmetry, in our DFT code (64 atoms): 1,298 s on 16 vCPUs (AMD EPYC 9755).", "r²SCAN search for lower electronic states in our DFT code (64 atoms): 373 s on 16 vCPUs (AMD EPYC).", "PBEsol stresses of the perfect crystal, for its volume, in our DFT code (1 atoms): 7 s on 8 vCPUs (AMD EPYC).", "PBEsol search for lower electronic states in our DFT code (64 atoms): 331 s on 16 vCPUs (AMD EPYC).", "RPBE stresses of the perfect crystal, for its volume, in our DFT code (1 atoms): 7 s on 8 vCPUs (AMD EPYC).", "RPBE search for lower electronic states in our DFT code (64 atoms): 196 s on 16 vCPUs (Intel Xeon 6975P-C).", "r²SCAN relaxation in our DFT code (216 atoms): 311 s on 16 vCPUs (AMD EPYC 9755).", "r²SCAN residual resistivity in our DFT code, 3 runs (64 to 216 atoms): 42 to 636 s each on 16 vCPUs (AMD EPYC 9R45, Intel Xeon, Intel Xeon 6975P-C).", "PBEsol residual resistivity in our DFT code (216 atoms): 244 s on 16 vCPUs (AMD EPYC 9R45).", "RPBE residual resistivity in our DFT code (216 atoms): 620 s on 16 vCPUs (AMD EPYC 9755).", "LAK stresses of the perfect crystal, for its volume, in our DFT code (1 atoms): 7 s on 8 vCPUs (AMD EPYC).", "LAK residual resistivity in our DFT code (216 atoms): 625 s on 16 vCPUs (Intel Xeon 6975P-C).", "r²SCAN+SOC residual resistivity in our DFT code (64 atoms): 239 s on 16 vCPUs (AMD EPYC).", "r²SCAN single point on the perfect supercell in our DFT code, 2 runs (64 to 216 atoms): 17 to 57 s each on 16 vCPUs (AMD EPYC).", "PBEsol single point on the perfect supercell in our DFT code (216 atoms): 54 s on 16 vCPUs (AMD EPYC).", "RPBE single point on the perfect supercell in our DFT code (216 atoms): 72 s on 16 vCPUs (AMD EPYC).", "r²SCAN stresses of the perfect crystal, for its volume, in our DFT code (1 atoms): 6 s on 8 vCPUs (AMD EPYC)."]}